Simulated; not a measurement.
{"formula": "Rb2Pt(IO3)6", "space_group": "R-3", "property": "band gap", "method": {"name": "HSE06, without phonons or spin–orbit coupling, but for the values that name the coupling", "program": "dft", "known_error": "We have no test on such crystals, and in our tests on nine compounds of Pd, Pt or Ir without moments, none an oxide, fluoride or chloride, HSE06 missed the measured gap by 0.3 eV on average, either way."}, "notes": ["If this gap lies between the filled and the empty d levels of Pt, excitations within that shell can absorb light far below it.", "The change that spin–orbit coupling makes to the gap is from HSE06 made self-consistent with it.", "Coordinates of k are in the reciprocal axes of the conventional cell."], "structure": {"cell": {"a": 11.43, "c": 11.498}, "sites": [["Rb", "6c", 0, 0, 0.3326], ["Pt", "3a", 0, 0, 0], ["I", "18f", 0.0226, 0.4125, 0.7744], ["O", "18f", 0.0467, 0.5711, 0.3617], ["O", "18f", 0.0624, 0.5361, 0.1234], ["O", "18f", 0.0757, 0.9162, 0.1072]], "relaxed_in": "r²SCAN", "starting_structure": "a calculated one from the Materials Cloud three-dimensional crystals database, as copied in the data set Massive Atomic Diversity"}, "values": {"band_gap_eV": 4.07, "gap_type": "direct", "valence_top_at": "zone-boundary point k = (0.5, 0.5, 0)", "conduction_bottom_at": "zone-boundary point k = (0.5, 0.5, 0)", "least_direct_gap_eV": 4.07, "band_gap_with_spin_orbit_eV": 3.9, "gap_type_with_spin_orbit": "indirect", "least_direct_gap_with_spin_orbit_eV": 4.02}, "ground_state": {"method": "r²SCAN", "program": "dft", "energy_above_hull_meV_per_atom": 0, "band_gap_eV": 2.92, "band_gap_with_spin_orbit_eV": 2.7, "magnetic_order": "none"}, "notes_on_the_results": {"notes": ["The conduction bands are as low at the zone-boundary point k = (0, 1, 0.5), to within 0.01 eV."]}, "run_times": {"this_property": ["HSE06 single point with band energies, 2 runs (27 atoms, 3×3×3 k-mesh): 41 s (bands at 2 k-points) and 48 s (bands at 3 k-points) on 16 vCPUs (AMD EPYC).", "HSE06+SOC single point with band energies (27 atoms, 3×3×3 k-mesh, bands at 2 k-points): 14 min on 8 vCPUs (AMD EPYC).", "Together these used 2.3 vCPU-hours."]}}